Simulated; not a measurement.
{"formula": "Mg2Cu", "space_group": "Fddd", "property": "relaxed structure and formation energy", "method": {"name": "r²SCAN", "program": "dft", "known_error": "On alloys and other crystals with few anions or none in our tests, it missed measured formation enthalpies by 0.05 eV per atom and volumes by 1.5% on average."}, "notes": ["A learned potential took the relaxation's first steps, and DFT finished it. No distortion of lower symmetry was looked for, except any that an order of spins or orbitals brings, so the crystal may be unstable against one.", "The hull is built from a list of measured and predicted phases of these elements, in the same method. Most of those were relaxed by a learned potential and then loosely by DFT, which in a few left the potential's cell as it was.", "In our tests the cohesive energies of 22 transition metals missed by 0.4 eV per atom on average, and a compound carries its elements' errors in proportion.", "The states at the Fermi level are averaged over about 0.1 eV.", "A label such as Mg1 counts that element's sites, in the structure's order.", "The formation energy is relative to hcp Mg and fcc Cu."], "structure": {"origin_choice": 2, "cell": {"a": 5.199, "b": 8.986, "c": 18.229}, "sites": [["Mg", "16f", 0.125, 0.2903, 0.125], ["Mg", "16g", 0.125, 0.125, 0.5413], ["Cu", "16g", 0.125, 0.125, 0.2516]], "relaxed_in": "r²SCAN", "before_relaxation": {"source": "a measured one from the Crystallography Open Database", "space_group": "Fddd", "origin_choice": 2, "cell": {"a": 5.284, "b": 9.07, "c": 18.25}, "sites": [["Mg", "16f", 0.125, 0.286, 0.125], ["Mg", "16g", 0.125, 0.125, 0.536], ["Cu", "16g", 0.125, 0.125, 0.253]]}}, "values": {"formation_energy_eV_per_atom": -0.095, "energy_above_hull_meV_per_atom": 0, "cohesive_energy_eV_per_atom": 2.53, "band_gap_eV": 0.0, "states_at_fermi_level_per_eV_per_atom": 0.28, "unenhanced_sommerfeld_coefficient_mJ_per_K2_per_mol_of_atoms": 0.66, "density_g_per_cm3": 3.5, "volume_Å3_per_atom": 17.74, "magnetic_order": "none", "dimensions_of_bonding": 3, "is_polar": false, "nearest_neighbours_Å": {"Cu–Cu": 2.6, "Mg–Cu": 2.69}, "neighbours": {"Mg1": "4 Cu (2 at 2.71 and 2 at 2.74 Å) and 11 Mg at 2.97 to 3.39 Å", "Mg2": "4 Cu (2 at 2.69 and 2 at 2.71 Å) and 11 Mg at 3.00 to 3.39 Å", "Cu": "2 Cu at 2.60 Å and 8 Mg (2 at 2.69, 4 at 2.71 and 2 at 2.74 Å)"}, "lowest_mixture_of_other_formulas": [{"formula": "MgCu2", "space_group": "Fd-3m", "share_of_atoms": 0.5, "formation_energy_eV_per_atom": -0.126, "structure_is_from": "the Materials Project"}, {"formula": "Mg", "share_of_atoms": 0.5}], "energy_above_that_mixture_meV_per_atom": -32}, "measured": ["Measured at an unlisted temperature: a = 5.284 Å, b = 9.070 Å and c = 18.250 Å (Zeitschrift für Metallkunde 42, 321, 1951; COD 1525235). The relaxed volume is 2.6% smaller. In the measured cell, the relaxed fractional coordinates put every atom within 0.10 Å of its measured place.", "The measured enthalpy of formation is −0.099 eV per atom, by calorimetry, taken here to be of the form with space group Fddd (quoted by Mezbahul-Islam et al., Journal of Materials, 2014).", "The measured melting point is 841 K (quoted by Souptel et al., arXiv:cond-mat/0208300, 2002).", "A measured enthalpy of formation is usually for about 298 K, and from the elements in their standard states. It includes zero-point motion and the heat that the compound and its elements take up from 0 K, which a calculated formation energy leaves out.", "Measured: band gap 0 eV (metallic, no gap).", "Measured: formation enthalpy -26.4 kJ/mol (powder, solution calorimetry in liquid tin).", "Measured: formation enthalpy -29.5 kJ/mol (orthorhombic, 298 K).", "Measured: formation enthalpy -29.41 kJ/mol, or -0.1016 eV/atom (calorimetry).", "Measured: volume 18.22 Å³/atom (diffraction)."], "notes_on_the_results": {"notes": ["Another structure of this formula, one from the Materials Project in space group I4/mcm, lies 8 meV per atom above the crystal.", "The relaxed crystal is itself among the listed phases, one from the Materials Project, and the Materials Project or the COD lists a sample in its space group.", "No lower state came from starting with parallel spins.", "Its electrons could fill whole bands, but these overlap the next by at least 1.44 eV."]}, "run_times": {"relaxation_and_ground_state": ["r²SCAN single point, 4 runs (12 atoms): from 28 s (189 k-points, light settings) to 95 s (189 k-points, spin-polarised, light settings) on 4 vCPUs (Intel Xeon), summing to 3.2 min.", "r²SCAN single point (12 atoms, 448 k-points): 8 s on 16 vCPUs (AMD EPYC).", "r²SCAN relaxation (12 atoms, 192 k-points, 5 steps): 20 s on 16 vCPUs (AMD EPYC).", "r²SCAN single point with band energies (12 atoms, 256 k-points, bands at 184 k-points): 28 s on 16 vCPUs (Intel Xeon).", "Together these used 28 vCPU-minutes."]}}